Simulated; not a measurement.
{"formula": "Ba3(AsO4)2", "space_group": "R-3m", "property": "point defect", "of": {"defect": "interstitial O"}, "method": {"name": "r²SCAN supercell at one k-point, searched from several starting structures in PBEsol, relaxed in VASP, given its energies by single points in our DFT code, corrected for its size, and set against HSE06's band edges", "program": "VASP 6.6.1 for the supercells' structures, with our DFT code for their energies, our DFT code for the band edges and the permittivity, and pydefect 0.10.1 for the correction", "known_error": "This sort of defect wasn't checked systematically, but donors' levels deeper than 0.1 eV were 0.4 eV from measured ones on average, and anion vacancies' 0.6 eV; formation energies were 0.5 eV off for Schottky and Frenkel pairs, nearly all in halides, and a like calculation of neutral oxygen vacancies was 0.8 eV off. All those tests but the oxygen vacancies' had VASP's energies for the supercells, and not our DFT code's. The cells weren't relaxed again in our DFT code, which would usually change the energies only slightly. A capture's relaxation and emission peak are more sensitive to that."}, "notes": ["Charges from +2 to −2 were calculated, in a supercell of 52 atoms whose images lie 9.7 Å apart. There, at one mean-value k-point, away from Γ, VASP relaxed 18 defect structures with PBEsol, and then, with r²SCAN, the best at each charge that the defect held. A relaxation stops, often at its first step in the second functional, once it is predicted to gain under 4 meV more in the first or 8 meV in the second, and that gain is counted. One that runs out of steps may have up to 50 meV left. The size correction (after Kumagai and Oba) uses a static permittivity of 10 to 23 by axis.", "The remaining notes are on the crystal's structure and ground state.", "The gap in r²SCAN is typically 20 to 30% too narrow, by our tests."], "caution": "Some of these results are doubtful; see the notes after them.", "values": {"host_band_gap_eV": 6.28, "stable_charges": [2, 1, 0, -2], "further_charges_may_be_stable": true, "transition_levels": [{"charges": "+2/+1", "above_valence_band_eV": 0.71, "below_conduction_band_eV": 5.57}, {"charges": "+1/0", "above_valence_band_eV": 1.54, "below_conduction_band_eV": 4.74}, {"charges": "0/-2", "above_valence_band_eV": 3.06, "below_conduction_band_eV": 3.22}], "formation_energy_with_fermi_level_at_valence_band_top_eV": {"+2": 0.38, "+1": 1.09, "0": 2.63, "-1": 5.69, "-2": 8.75}, "formation_energy_with_fermi_level_in_mid_gap_eV": 2.47, "growth_for_these_energies": {"favours_the_defect": "most", "chemical_potentials_from_elements_at_0_K_eV": {"O": -1.1}, "in_equilibrium_with": ["O₂ gas at 1000 K and 1 bar"]}, "opposite_growth": {"chemical_potentials_from_elements_at_0_K_eV": {"O": -2.91}, "in_equilibrium_with": ["solid Ba₃As₂O₆ (structure by analogy)"], "adds_to_formation_energy_eV": 1.81}, "unpaired_electrons": {"+2": null, "+1": 1, "0": 0, "-2": 0}, "capture_of_a_carrier": {"charge_before": 0, "captures": "electron", "zero_phonon_line_eV": 3.22, "relaxation_energy_eV": null, "mean_phonon_energy_meV": null, "huang_rhys_factor": null, "classical_barrier_to_nonradiative_capture_eV": null, "emission_peak_if_radiative_eV": null, "emission_width_at_300_K_eV": null}}, "structure": {"cell": {"a": 5.783, "c": 21.291}, "sites": [["Ba", "3a", 0, 0, 0], ["Ba", "6c", 0, 0, 0.2061], ["As", "6c", 0, 0, 0.4071], ["O", "6c", 0, 0, 0.3279], ["O", "18h", 0.1595, 0.8405, 0.5659]], "relaxed_in": "r²SCAN", "starting_structure": "a measured one from the Crystallography Open Database"}, "ground_state": {"method": "r²SCAN", "program": "our DFT code", "energy_above_hull_meV_per_atom": 0, "magnetic_order": "none"}, "notes_on_the_results": {"notes": ["Aligned by the mean electrostatic potential, HSE06's valence-band top lies 0.82 eV below r²SCAN's, and its conduction-band bottom 0.34 eV above r²SCAN's, whose gap is 5.12 eV with the supercell's settings. Unless it is said below, a deep level stays put while those edges move, so its depth changes by that edge's shift.", "The formation energies and levels are from single points in our DFT code with r²SCAN, at the same k-point, on the structures that VASP relaxed: the perfect cell's and the defect's at charges of +2, +1, 0, −1 and −2. The elements' energies are our DFT code's too, as the chemical potentials are. The structures, the spins, the orbitals that decide which states count and the relaxation that follows a capture are VASP's. So are r²SCAN's own gap and band edges above, and the energy by which the perfect crystal traps a carrier, which therefore compares only roughly with the energies here.", "The level (0/−2) takes more than one electron at once, but there the charge −1 lies 0.00 eV higher, so near that a negative U isn't shown.", "At a charge of −2, it has 1 As at 1.83 Å and 1 Ba at 2.68 Å, and 2 O atoms have moved 0.8 Å away from it. At a charge of 0, it has 1 O at 1.54 Å. At a charge of +1, with one unpaired electron and 53% of the atoms' spin on one O, it has 1 O at 1.38 Å. At a charge of +2, it has 2 O at 1.44 to 1.50 Å, and one O atom has moved 0.7 Å towards it.", "From its element at 0 K, whatever else that would form, it costs 1.10 eV less.", "At a charge of 0 the defect can capture an electron from the conduction-band bottom, which frees 3.22 eV. The energy that the atoms then give to phonons is uncertain, since before they move the captured carrier may lie partly in a band, so it isn't given, and nor is what follows from it. Any error in HSE06's gap passes into these energies. This capture is at the level (0/−1), 3.06 eV above the valence-band top and 3.22 eV below the conduction-band bottom. That isn't among the levels above, since the state at a charge of −1 misses being stable by 0.00 eV where it comes nearest. In that state, with one unpaired electron and 87% of the atoms' spin on two O, it has 2 As at 1.95 to 2.73 Å, 1 O at 2.12 Å and 1 Ba at 2.88 Å, and one O atom has moved 0.8 Å away from it. The electron is taken from its band's edge, though by this method it first traps itself in this crystal, by 0.97 eV, which would lower the zero-phonon line by as much.", "The spin isn't settled, since with two unpaired electrons the charge of +2 lies only about 0.13 eV higher than with none.", "O₂ is taken as no richer than at 1000 K and 1 bar, and all else is at 0 K. With the Fermi level less than 1.91 eV below the conduction-band bottom its energy is below zero, so it would form until it had pushed the Fermi level back.", "The level (+2/+1) lies inside r²SCAN's own valence band, and would leave the gap if it moved with that edge to HSE06's. By this method, the last hole at a charge of +2 is bound hardly more deeply, if at all, than one that traps itself in the perfect crystal, which gains 0.98 eV with its self-interaction avoided. So it may belong or pass to the host, and that charge may not be stable. Each charge's spin was chosen at a k-point that splits degenerate levels, and in PBEsol unless another came close there, so a higher one may be the true one. Only its likeliest places were calculated, so a lower one may have been missed. Only the nearest neighbours are listed, so longer bonds may be left out. HSE06 often makes so wide a gap too narrow, by a few tenths of an eV or, in the widest, by over 2 eV, so levels may lie further from one edge or both than is given, and one just inside the true gap may be missed. The edges' error also passes into the formation energies of charged states, and of those with a shallow or localised carrier."]}, "run_times": {"this_property": ["Our DFT code, r²SCAN single point, 7 runs: from 7 s (13 atoms, 4×4×4 k-mesh) to 68 s (53 atoms, 1 k-point, spin-polarised, charged cell) on 4 vCPUs, summing to 4.0 min.", "Our DFT code, HSE06 single point with band energies (13 atoms, 25 k-points, bands at 1 k-point): 20 s on 16 vCPUs (AMD EPYC).", "Our DFT code, r²SCAN single point with band energies (13 atoms, 108 k-points, bands at 4 k-points): 11 s on 4 vCPUs (AMD EPYC).", "Our DFT code, r²SCAN DFPT Γ-point phonons, permittivity and Born charges with their ground state (13 atoms, 4×4×4 k-mesh, further k-points of its own for the field's response): 24 s on 16 vCPUs (AMD EPYC).", "pydefect, finite-size charge corrections, 22 runs: 1 to 4 s each on 4 vCPUs, summing to 52 s.", "Its runs, timed or not, include those on the perfect crystal, and any on an element, but not those behind its hull of competing phases."]}}